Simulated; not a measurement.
{"material": "amorphous W₄₀Pb₂₂Te₃₈ oxide", "nominal_atomic_percent": {"O": 68.55, "Pb": 6.92, "Te": 11.95, "W": 12.58}, "how_its_cells_were_made": "The learned potential PET-MAD-S 1.6 cooled 6 melts of about 101 atoms (starting temperature 3700 to 4200 K) at 82 to 92 K/ps, with its pressure corrected to DFT's, to 45% of their starting temperature, and then to 300 K in a few ps. VASP, in r²SCAN+rVV10 without spin, then relaxed each glass's atoms and volume at 0 K. Springs kept the hot anions from pairing. So fast a quench leaves more disorder than a real glass has, and the composition may really crystallise or unmix.", "cell": "Number 4 of 6. One cell's values scatter about the glass's.", "atoms_in_the_cell": {"O": 70, "Pb": 7, "Te": 12, "W": 13}, "structure": {"method": "A learned potential's quench, last relaxed in r²SCAN+rVV10 by our DFT code.", "cubic_cell_side_angstrom": 11.644, "positions_angstrom": {"O": [[8.19, 1.86, 8.73], [4.53, 6.86, 1.32], [8.35, 3.63, 2.13], [0.08, 9.57, 5.71], [7.91, 9.8, 5.28], [10.32, 6.84, 1.3], [3.7, 2.86, 8.49], [9.65, 5.71, 10.22], [2.87, 4.55, 0.4], [6.92, 1.83, 3.41], [0.29, 4.08, 11.34], [0.49, 8.73, 1.4], [3.68, 9.19, 0.06], [9.57, 8.28, 6.8], [1.25, 10.85, 0.07], [2.05, 5.47, 5.26], [9.02, 0.86, 1.8], [2.39, 10.1, 7.08], [11.32, 11.03, 2.58], [1.72, 4.84, 9.18], [5.03, 10.58, 9.37], [4.44, 1.54, 4.84], [8.42, 7.91, 11.17], [8.18, 6.29, 7.35], [5.93, 8.11, 10.55], [11.13, 11.21, 9.67], [1.84, 3.09, 3.78], [3.05, 7.94, 5.91], [9.06, 3.74, 4.67], [7.44, 5.6, 0.62], [6.15, 5.16, 3.06], [8.57, 10.09, 8.62], [4.44, 3.96, 6.07], [10.07, 0.02, 6.99], [5.35, 9.79, 6.68], [5.49, 6.44, 6.32], [5.7, 1.53, 10.03], [10.54, 6.01, 5.75], [7.25, 3.77, 10.37], [3.52, 5.05, 2.96], [2.92, 6.84, 10.51], [9.63, 10.12, 0.44], [10.04, 4.33, 7.53], [1.65, 8.37, 3.84], [1.21, 7.51, 7.92], [2.15, 2.2, 6.35], [3.77, 8.45, 8.54], [7.65, 7.42, 4.82], [4.88, 0.01, 2.43], [7.62, 10.55, 2.5], [9.19, 1.06, 4.51], [1.67, 0.89, 2.21], [6.01, 2.2, 7.24], [0.47, 6.7, 11.0], [5.16, 5.63, 10.7], [9.51, 9.13, 3.07], [10.65, 8.4, 9.94], [5.63, 9.22, 3.83], [11.38, 1.44, 0.07], [2.17, 1.8, 11.3], [11.48, 4.86, 3.79], [4.41, 2.73, 2.06], [10.82, 2.43, 2.87], [4.07, 0.44, 7.28], [1.3, 6.17, 2.24], [2.32, 11.6, 9.47], [7.28, 7.67, 2.35], [0.43, 2.01, 9.04], [2.2, 10.93, 4.51], [6.24, 4.49, 8.27]], "Pb": [[4.52, 7.13, 4.16], [10.12, 3.21, 9.77], [7.93, 0.34, 6.28], [1.35, 8.79, 10.03], [4.09, 0.17, 11.19], [7.43, 9.96, 10.59], [0.78, 1.15, 4.7]], "Te": [[10.68, 4.1, 5.51], [7.66, 8.19, 6.56], [6.99, 5.67, 10.36], [10.08, 6.35, 7.59], [1.04, 2.37, 1.12], [4.59, 4.69, 1.42], [6.18, 4.71, 6.36], [0.0, 7.49, 2.74], [1.46, 10.52, 1.87], [2.95, 6.99, 7.58], [10.37, 10.18, 8.05], [7.89, 5.56, 2.46]], "W": [[1.57, 5.24, 10.84], [6.6, 2.57, 8.95], [4.17, 10.31, 7.81], [3.82, 2.27, 6.88], [1.76, 9.43, 5.39], [10.04, 7.2, 11.12], [1.73, 4.84, 3.69], [7.35, 9.02, 3.55], [9.08, 2.19, 3.1], [4.38, 7.62, 11.31], [5.16, 1.52, 3.22], [9.54, 10.66, 2.06], [0.85, 0.72, 10.15]]}}, "density": {"method": "The volume that VASP's r²SCAN+rVV10 gave after the learned potential's quench.", "known_error": "It was 4% from the measured density (root mean square) in 45 oxide glasses and dense films.", "g_per_cm3": 6.83}, "thermal_conductivity": {"method": "Calculated by the harmonic theory of Allen and Feldman, in r²SCAN+rVV10 without spin, by our plane-wave PAW DFT code. That relaxed the cell's atoms again at its volume, to 0.003 eV/Å, and found its force constants by perturbation theory, at 500 eV and Γ. They were interpolated to 4×4×4 wavevectors, with the long-ranged forces of the Born charges. A mode's diffusivity sums its couplings to the others by the heat flux, and we gave that sum's delta function a Gaussian's standard deviation of 0.93 meV, which is four spacings of the lower half of the modes. The modes have Bose–Einstein statistics, and the structure is frozen at every temperature. Anharmonicity, the long free paths of sound waves, any electrons' heat and a film's interfaces are left out.", "known_error": "It usually reads low, and it failed its check on films. For about 55 bulk oxide glasses at room temperature, it gave a median 0.8 of the measured value, and 0.65 to 1.1 for eight in ten. About a quarter of those were measured as diffusivities, which we multiplied by our own heat capacities. For 19 oxide and nitride films the median was 0.8 too, but that range was 0.5 to 1.6, and it predicted the changes between one laboratory's films no better than assuming none. In–Zn and In–Ga–Zn oxides read 0.45 to 0.75, and no oxide of Hf or Zr could be checked. Other temperatures are nearly unchecked, and the cold values can be much lower still, as Si₃N₄'s was at 100 K.", "cautions": ["Some of these results are doubtful; see the notes after them."], "at_300_k_w_per_m_k": 0.438, "along_x_y_and_z_at_300_k_w_per_m_k": [0.404, 0.498, 0.412], "by_temperature_w_per_m_k": {"100 K": 0.253, "150 K": 0.324, "200 K": 0.374, "250 K": 0.411, "300 K": 0.438, "400 K": 0.475, "500 K": 0.497, "600 K": 0.51}, "notes_on_the_results": {"cautions": ["In this cell, some interpolated modes away from Γ are imaginary, and are left out."]}}, "dielectric_response": {"method": "Perturbation theory in r²SCAN+rVV10 by our DFT code, on a shifted 2×2×2 mesh, with the ions' part from the harmonic modes at Γ. One soft mode can dominate that part in a cell.", "known_error": "These weren't themselves checked against measurements. In 356 oxide cells both constants were a median 2% above those of a method in VASP, whose static constant erred by about 25% against measured oxides. That one was 1.6 to 1.8 times too high for five of nine films with much La or Zr, and only 0.4 to 0.6 of the four highest measured constants, those of Nb₂O₅, SrTa₂O₆, LaLuO₃ and a bismuth borate.", "electronic_dielectric_constant": 4.43, "static_dielectric_constant": 21.4, "mean_born_charges_e": {"O": -2.18, "Pb": 3.47, "Te": 4.53, "W": 5.66}}, "run_times": ["r²SCAN+rVV10 relaxation, perturbation theory with a field and Allen–Feldman sums in our DFT code (102 atoms): 842 s on 16 vCPUs (AMD EPYC)."]}